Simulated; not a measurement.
{"material": "amorphous SiO₂/largely crystalline HfO₂ with an oxide layer of 75% La and 25% Hg", "family": "dipole layers between amorphous silica and largely crystalline hafnia", "design": {"dopant": "La", "codopant": "Hg", "share": 25}, "added_cations_1e14_per_cm2": {"Hg": 1.81, "La": 5.44}, "method": "Learned potentials made this structure. NEP89 quenched the two films, and PET-MAD relaxed them, and then, with every mass set to 25 u, melted the middle of the stack at 5000 K, held it at 3200 K for 4.5 ps, cooled it to 1400 K in 9 ps and then to 100 K, and relaxed it. r²SCAN at 500 eV (PAW, Γ point, dipole correction) then relaxed it for up to 12 steps, towards 0.12 eV/Å. Atoms tagged 0 stayed where the potentials put them, and those tagged 2 moved as one body. The undoped stacks' and crystalline oxides' values were calculated beforehand in the DFT code, with the same PAW files. A threshold shift is the vacuum step of a blank, which is the same stack with a layer of HfO₂, less this stack's.", "check_against_measurements": "This method missed its check: for six elements, differences between mean shifts were 0.32 V off, where 0.25 was allowed and predicting no change gives 0.44. That supports a large change's direction, and not its size. The other quantities are unchecked. No measured shift was compared for Hg.", "limits": "There is no silicon channel, gate metal or fixed charge, and the layer was put at the interface by hand. The potentials have no explicit long-range electrostatics. PET-MAD's energies favour large dipoles more than r²SCAN's do, so it probably exaggerates differences between layers. The slab's free faces can set its gap. The melt's height is fixed by an assumed volume for each oxide, which the added thickness mostly repeats.", "note": "This is one small glass. Its step scatters from glass to glass by 0.6 to 1.2 V, depending on the layer, so only the mean of many is a prediction. A state's shares are as the DFT code divides it among the atoms, and another division would give other shares.", "zero_of_the_shifts": "The blank only adds HfO₂ to HfO₂, which should shift nothing, yet its vacuum step lies 0.26 ± 0.05 V from that of the stack with no layer, for an unknown cause. So the zero of these shifts is unsure by about that much, and those from the blank were mostly more negative than the measured ones.", "threshold_shift_of_all_cells_V": {"mean": -0.756, "standard_error": 0.068, "cells": 102, "mean_from_the_stack_with_no_layer": -0.483}, "r2SCAN": {"vacuum_step_hafnia_less_silica_eV": -0.094, "slab_gap_eV": 3.085, "highest_filled_state_shares": {"Si": 0.0, "O": 0.96, "Hf": 0.04, "La": 0.0, "Hg": 0.0}, "lowest_empty_state_shares": {"Si": 0.44, "O": 0.54, "Hf": 0.0, "La": 0.01, "Hg": 0.01}, "threshold_shift_V": -1.386, "largest_force_left_eV_per_angstrom": 0.111, "dopants": {"Hg": {"effective_coordination_number": 2.01, "oxygen_bond_angstrom": 1.988, "share_of_its_oxygens_on_Si": 0.5, "share_of_its_oxygens_on_Hf": 0.0}, "La": {"effective_coordination_number": 5.78, "oxygen_bond_angstrom": 2.453, "share_of_its_oxygens_on_Si": 0.32, "share_of_its_oxygens_on_Hf": 0.68}}, "Si_O_Si_bridges": 39, "oxygens_on_one_Si": 17, "O_O_bonds": 0}, "structure_from_the_learned_potentials": {"cell_angstrom": [10.5, 10.5, 29.0], "elements": "Si O Si O O O O O O Si O O Si O O O Si O O O Si O O O Si O O O O O Si O Si Si Si Si Si Si O O O O O Si Si O O O Si O O Si O Si Si O O Si O Si O O O O Si O O O O O Si O O Hf O O O O O O O O Hf Hf O Hf O O Hf O O O O O O O O O Hf Hf Hf Hf Hf Hf Hf O Hf O O O O O Hf Hf Hf Hf O O O Hf O O O Hf O O O Hf O O O O O Hf Hf O O O O Hf O Hf O O O La O O O Hg La La O La O O O O O Hg La La O", "tags": "0010100110000100011111110000010100001110001101101101011001100100011011102112212211121121212121122212121112211112112122112222112222121221121212211111111111111111111", "positions_angstrom": [[4.132, 8.754, 5.77], [2.688, 8.373, 5.068], [9.95, 9.533, 11.686], [7.721, 10.191, 6.131], [10.192, 5.584, 11.557], [3.812, 10.216, 6.377], [1.936, 1.716, 5.888], [4.575, 2.232, 10.084], [10.139, 9.656, 13.249], [5.612, 3.394, 6.482], [0.353, 2.418, 7.978], [10.269, 0.332, 6.484], [8.254, 7.881, 8.305], [9.789, 2.742, 10.138], [8.756, 3.938, 7.74], [3.432, 5.638, 8.188], [9.342, 2.672, 8.571], [1.969, 2.027, 10.546], [5.585, 8.485, 15.197], [7.194, 2.794, 10.115], [2.837, 6.042, 13.68], [5.382, 4.636, 10.669], [5.491, 9.218, 17.54], [1.588, 6.373, 9.963], [0.407, 1.832, 6.44], [3.043, 1.366, 8.157], [9.001, 9.326, 8.288], [4.945, 4.82, 6.058], [0.233, 7.231, 5.389], [0.173, 8.202, 11.081], [9.237, 6.753, 5.828], [3.667, 7.876, 9.525], [8.638, 3.799, 6.113], [2.546, 6.866, 8.813], [3.883, 5.871, 6.633], [1.753, 7.31, 5.915], [0.791, 6.734, 11.351], [6.382, 9.627, 16.173], [5.887, 9.188, 10.402], [9.83, 2.774, 5.612], [2.514, 5.866, 5.738], [5.71, 3.415, 8.086], [0.354, 2.34, 12.526], [9.364, 1.569, 18.168], [7.04, 8.724, 5.912], [4.563, 3.235, 12.75], [9.429, 2.232, 16.723], [8.46, 1.379, 8.093], [5.732, 3.333, 9.719], [0.04, 0.291, 10.825], [4.424, 7.41, 6.658], [7.244, 8.356, 11.047], [5.634, 8.903, 5.107], [5.206, 4.619, 12.331], [0.363, 1.871, 11.014], [9.16, 6.843, 7.451], [8.917, 5.226, 5.4], [3.232, 1.472, 9.73], [7.802, 7.452, 9.797], [3.354, 1.25, 6.589], [6.888, 8.104, 7.433], [6.572, 4.957, 13.145], [7.098, 3.296, 5.816], [4.581, 2.198, 6.077], [8.854, 0.055, 7.243], [8.27, 0.365, 18.329], [7.936, 9.412, 15.851], [1.863, 7.658, 7.535], [6.696, 7.64, 12.334], [4.286, 5.922, 12.871], [4.377, 9.144, 10.057], [8.114, 7.74, 5.165], [9.165, 1.509, 23.878], [4.732, 1.926, 17.025], [5.139, 4.42, 19.674], [6.356, 1.507, 23.928], [9.166, 5.012, 23.876], [7.706, 8.512, 20.283], [1.426, 3.258, 22.116], [3.921, 8.508, 23.879], [7.086, 6.005, 18.125], [9.033, 2.866, 19.145], [6.299, 6.776, 14.17], [10.46, 10.256, 23.505], [10.194, 5.746, 19.515], [5.211, 5.326, 17.746], [3.916, 1.514, 23.874], [1.27, 3.257, 18.771], [7.793, 1.509, 22.405], [3.029, 0.857, 17.854], [3.957, 6.757, 21.919], [6.0, 0.718, 16.019], [9.172, 8.51, 23.879], [5.604, 5.58, 15.776], [2.332, 8.931, 17.687], [3.913, 5.012, 23.88], [6.355, 5.007, 23.929], [3.951, 3.265, 21.919], [6.756, 3.156, 19.576], [5.21, 6.758, 23.505], [1.935, 7.026, 19.015], [2.545, 5.009, 22.403], [0.014, 3.933, 20.093], [3.796, 8.216, 16.374], [8.314, 6.593, 19.528], [6.676, 3.259, 22.115], [10.463, 6.758, 23.5], [1.029, 1.76, 15.153], [9.097, 7.995, 18.23], [7.2, 1.412, 20.419], [7.816, 4.799, 20.356], [9.202, 3.257, 21.921], [1.928, 0.308, 16.198], [3.341, 3.3, 19.621], [7.793, 5.009, 22.405], [2.026, 10.224, 19.36], [9.205, 10.257, 21.921], [1.106, 5.009, 23.926], [0.606, 8.678, 19.715], [9.312, 9.542, 19.465], [1.106, 1.507, 23.932], [6.362, 8.51, 23.93], [6.679, 10.257, 22.113], [5.205, 3.259, 23.503], [10.036, 4.915, 15.506], [3.042, 8.707, 20.191], [6.681, 6.76, 22.118], [5.213, 10.257, 23.503], [1.429, 10.259, 22.117], [3.956, 10.255, 21.922], [3.463, 2.124, 15.571], [9.206, 6.76, 21.919], [3.695, 3.801, 17.64], [2.548, 8.51, 22.405], [2.542, 1.509, 22.406], [2.581, 1.477, 20.345], [3.834, 6.769, 18.019], [1.432, 6.76, 22.111], [3.084, 6.935, 14.996], [10.456, 3.257, 23.505], [0.216, 9.807, 16.123], [7.798, 8.509, 22.406], [1.112, 8.507, 23.928], [3.165, 9.732, 15.221], [2.308, 5.058, 20.231], [5.583, 10.17, 19.87], [5.007, 1.865, 19.163], [8.041, 6.585, 14.905], [8.184, 2.677, 14.002], [10.068, 5.01, 13.479], [7.777, 4.172, 15.675], [9.34, 0.718, 14.768], [2.24, 4.596, 14.103], [9.833, 7.691, 16.064], [6.378, 3.308, 17.497], [1.17, 6.379, 17.376], [1.84, 6.799, 12.607], [3.478, 10.404, 10.276], [8.337, 9.494, 11.331], [7.728, 2.753, 12.061], [1.444, 3.992, 16.463], [2.627, 2.309, 13.416], [0.133, 0.677, 18.852]]}, "structure_after_r2SCAN": {"cell_angstrom": [10.5, 10.5, 29.0], "elements": "Si O Si O O O O O O Si O O Si O O O Si O O O Si O O O Si O O O O O Si O Si Si Si Si Si Si O O O O O Si Si O O O Si O O Si O Si Si O O Si O Si O O O O Si O O O O O Si O O Hf O O O O O O O O Hf Hf O Hf O O Hf O O O O O O O O O Hf Hf Hf Hf Hf Hf Hf O Hf O O O O O Hf Hf Hf Hf O O O Hf O O O Hf O O O Hf O O O O O Hf Hf O O O O Hf O Hf O O O La O O O Hg La La O La O O O O O Hg La La O", "tags": "0010100110000100011111110000010100001110001101101101011001100100011011102112212211121121212121122212121112211112112122112222112222121221121212211111111111111111111", "positions_angstrom": [[4.132, 8.754, 5.77], [2.688, 8.373, 5.068], [9.896, 9.511, 11.585], [7.721, 10.191, 6.131], [10.161, 5.565, 11.476], [3.812, 10.216, 6.377], [1.936, 1.716, 5.888], [4.488, 2.33, 10.082], [10.089, 9.564, 13.153], [5.612, 3.394, 6.482], [0.353, 2.418, 7.978], [10.269, 0.332, 6.484], [8.254, 7.881, 8.305], [9.757, 2.736, 10.136], [8.756, 3.938, 7.74], [3.432, 5.638, 8.188], [9.342, 2.672, 8.571], [1.909, 2.055, 10.535], [5.537, 8.662, 15.044], [7.122, 2.768, 10.116], [2.794, 6.173, 13.548], [5.386, 4.731, 10.582], [5.512, 9.295, 17.409], [1.555, 6.334, 9.91], [0.407, 1.832, 6.44], [3.043, 1.366, 8.157], [9.001, 9.326, 8.288], [4.945, 4.82, 6.058], [0.233, 7.231, 5.389], [0.052, 8.176, 10.913], [9.237, 6.753, 5.828], [3.596, 7.923, 9.536], [8.638, 3.799, 6.113], [2.546, 6.866, 8.813], [3.883, 5.871, 6.633], [1.753, 7.31, 5.915], [0.721, 6.748, 11.253], [6.357, 9.775, 16.036], [5.875, 9.244, 10.226], [9.83, 2.774, 5.612], [2.514, 5.866, 5.738], [5.71, 3.415, 8.086], [0.264, 2.211, 12.533], [9.342, 1.735, 17.984], [7.04, 8.724, 5.912], [4.561, 3.344, 12.652], [9.37, 2.397, 16.539], [8.46, 1.379, 8.093], [5.693, 3.371, 9.712], [0.03, 0.258, 10.733], [4.424, 7.41, 6.658], [7.187, 8.43, 10.958], [5.634, 8.903, 5.107], [5.182, 4.743, 12.242], [0.309, 1.827, 10.998], [9.16, 6.843, 7.451], [8.917, 5.226, 5.4], [3.188, 1.508, 9.735], [7.786, 7.451, 9.785], [3.354, 1.25, 6.589], [6.888, 8.104, 7.433], [6.532, 5.095, 13.067], [7.098, 3.296, 5.816], [4.581, 2.198, 6.077], [8.854, 0.055, 7.243], [8.235, 0.545, 18.17], [7.904, 9.6, 15.665], [1.863, 7.658, 7.535], [6.567, 7.779, 12.242], [4.217, 6.028, 12.709], [4.339, 9.188, 10.036], [8.114, 7.74, 5.165], [9.172, 1.694, 23.729], [4.709, 2.12, 16.929], [5.158, 4.627, 19.572], [6.362, 1.692, 23.779], [9.172, 5.197, 23.727], [7.715, 8.698, 20.127], [1.432, 3.443, 21.968], [3.928, 8.693, 23.73], [7.072, 6.187, 18.018], [9.028, 3.032, 18.968], [6.241, 6.925, 14.096], [10.467, 10.441, 23.356], [10.237, 5.965, 19.356], [5.19, 5.525, 17.664], [3.923, 1.699, 23.725], [1.241, 3.456, 18.672], [7.8, 1.694, 22.256], [3.108, 0.996, 17.749], [3.964, 6.942, 21.77], [5.911, 0.849, 15.952], [9.178, 8.695, 23.73], [5.551, 5.753, 15.679], [2.313, 9.13, 17.551], [3.92, 5.197, 23.731], [6.362, 5.192, 23.78], [3.957, 3.45, 21.77], [6.765, 3.35, 19.447], [5.217, 6.944, 23.356], [1.865, 7.183, 18.893], [2.551, 5.195, 22.254], [-0.058, 4.129, 19.953], [3.772, 8.36, 16.258], [8.328, 6.789, 19.384], [6.683, 3.444, 21.966], [10.469, 6.944, 23.352], [1.053, 1.893, 15.111], [9.092, 8.164, 18.059], [7.229, 1.602, 20.272], [7.906, 4.967, 20.202], [9.209, 3.442, 21.772], [1.914, 0.409, 16.151], [3.335, 3.502, 19.525], [7.799, 5.194, 22.256], [2.027, 10.394, 19.258], [9.212, 10.442, 21.772], [1.113, 5.194, 23.777], [0.587, 8.868, 19.577], [9.3, 9.717, 19.264], [1.112, 1.693, 23.783], [6.369, 8.695, 23.782], [6.686, 10.443, 21.964], [5.212, 3.444, 23.354], [9.998, 5.056, 15.413], [3.017, 8.867, 20.054], [6.688, 6.945, 21.969], [5.22, 10.442, 23.354], [1.436, 10.444, 21.968], [3.962, 10.44, 21.773], [3.465, 2.397, 15.472], [9.212, 6.945, 21.77], [3.68, 4.0, 17.557], [2.555, 8.695, 22.256], [2.548, 1.694, 22.257], [2.561, 1.666, 20.202], [3.786, 6.944, 17.889], [1.438, 6.946, 21.962], [3.077, 7.086, 14.838], [10.463, 3.442, 23.356], [0.195, 9.947, 15.99], [7.804, 8.694, 22.257], [1.119, 8.692, 23.779], [3.126, 9.893, 15.098], [2.324, 5.271, 20.091], [5.623, 10.376, 19.708], [5.022, 2.082, 19.069], [7.993, 6.728, 14.777], [8.038, 2.723, 13.968], [10.015, 5.139, 13.414], [7.729, 4.31, 15.575], [9.419, 0.872, 14.567], [2.187, 4.73, 13.963], [9.811, 7.854, 15.866], [6.362, 3.509, 17.382], [1.171, 6.571, 17.205], [1.757, 6.918, 12.505], [3.464, 10.456, 10.3], [8.286, 9.564, 11.228], [7.587, 2.757, 12.058], [1.454, 4.156, 16.369], [2.622, 2.43, 13.362], [0.141, 0.845, 18.61]]}, "run_times": ["melt and quench of 2 cells with the learned potential PET-MAD, 64 runs (163 atoms): 2,840 to 6,545 s each on 4 vCPUs (AMD EPYC, Intel Xeon).", "r²SCAN relaxation, 112 runs (163 atoms): 130 to 1,193 s each on 16 vCPUs (AMD EPYC, Intel Xeon).", "HSE06 single point, 4 runs (163 atoms): 837 to 1,008 s each on 16 vCPUs (Intel Xeon)."]}